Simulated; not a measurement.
{"formula": "CaVO3", "space_group": "Pnma", "property": "vacancy", "of": {"defect": "O vacancy", "site": ["O", "8d", 0.2183, 0.5343, 0.7011], "charge": 0}, "method": {"name": "r²SCAN+U (U = 1 eV on V) supercell, relaxed in a fixed cell", "program": "dft"}, "notes": ["It is in an antiferromagnetic supercell of 80 atoms that repeats every 10.6 Å.", "With a U, the energy of elemental O has a shift that is fitted to measured formation enthalpies.", "In the compound the chemical potential of O is at most its element's, and wherever it is lower, the vacancy costs less by as much.", "Only the neutral defect was calculated, though in a crystal with a gap a charged one may cost less.", "An element's sites are numbered in the order in which the structure lists them.", "The remaining notes are on the crystal's structure and ground state.", "r²SCAN+U can choose the wrong magnetic order, or give one to a crystal that really has none.", "A U can give moments to a compound with one d electron that really has none, as it does the metal SrVO₃, and VO₂, whose ions really pair."], "values": {"formation_energy_with_its_atom_put_in_its_element_eV": 3.73, "element_as": "O₂'s fitted energy", "change_of_net_moment_muB": 0.0}, "structure": {"cell": {"a": 5.302, "b": 7.669, "c": 5.296}, "sites": [["Ca", "4c", 0.036, 0.25, 0.4961], ["V", "4a", 0, 0, 0], ["O", "4c", 0.4851, 0.25, 0.5677], ["O", "8d", 0.2183, 0.5343, 0.7011]], "relaxed_in": "r²SCAN+U (U = 1 eV on V)", "starting_structure": "a calculated one from the Materials Project"}, "ground_state": {"method": "r²SCAN+U", "program": "dft", "energy_above_hull_meV_per_atom": 0, "magnetic_order": "antiferromagnetic"}, "notes_on_the_results": {"notes": ["Of the sites that DFT relaxed, the cheapest is O2.", "Relaxing moves the nearest atoms: 2 V by 0.16 Å outwards on average. The distances that shorten by 0.4 Å or more, to under 3.6 Å, are 2 O–O from 3.90 to 3.42 Å.", "The crystal's gap in r²SCAN+U is 0.34 eV, and the vacancy leaves 5.0 electrons in it, about 0.2 eV above the valence band (from 0.0 to 1.2 eV in this cell). Electrons or holes crowd the band of so small a cell, and an estimate of that, 0.16 eV, has been taken off the energy. Even so, the vacancy's energy can lie 0.5 eV from a lone one's.", "Taken as a simple anion's, the vacancy frees two electrons. A U can hold them on single atoms, so relaxations were started with them on chosen atoms, and with none chosen. In the lowest, they go partly to 1 V at 5.7 Å from the empty site. The moment within that atom's sphere is 1.2 μB, against 0.8 in the crystal. Every start ended in that state. Other placements may be lower.", "The vacancy is set against the supercell relaxed without it, which lies 0.16 eV under the undistorted crystal. A learned potential (PET-OMat) gave DFT its first guesses, and found no other low minimum by pushing the atoms around this vacancy. Also relaxed: O1, 0.07 eV higher (its largest move is O's 0.28 Å and its highest filled level lies about 0.4 eV above the valence band)."]}, "run_times": {"this_property": ["The learned potential PET-OMat, relaxations of a supercell with a vacancy (79 atoms, 2 defect positions): 45 s on 16 vCPUs (AMD EPYC).", "r²SCAN+U relaxation in a fixed cell, 7 runs (16 k-points, spin-polarised): from 3.1 min (79 atoms, 6 steps) to 9.4 min (79 atoms, 19 steps) on 16 vCPUs (AMD EPYC), summing to 43 min.", "r²SCAN+U single point, 6 runs (spin-polarised): from 10 s (20 atoms, 64 k-points) to 7.3 min (80 atoms, 48 k-points) on 16 vCPUs (AMD EPYC), summing to 21 min.", "Together these used 17 vCPU-hours.", "Its runs, timed or not, include those on the perfect crystal, but not any shared ones behind its element's energy."]}}